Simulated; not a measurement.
{"formula": "LiSrAlF6", "space_group": "P-31c", "property": "refractive index and optical absorption", "method": {"name": "r²SCAN by independent particles, moved to HSE06's gap, without excitons, local fields, phonons or spin–orbit coupling", "program": "dft", "known_error": "In our tests on 54 crystals with direct gaps over 1.2 eV, it missed the refractive index measured below the gap by 3% on average, while Abbe numbers were about a quarter too high, and absorption near the edge was often only half the measured."}, "notes": ["The onsets rest on HSE06's gap, which is too narrow in such halides, and leave out excitons, which lower a real edge and so take back part of that error. In our tests on five, that gap lay from 1.5 eV under the measured edge of absorption to 0.3 above it.", "The remaining notes are on the crystal's structure and ground state.", "The gap of a halide in r²SCAN is typically 25 to 35% too narrow, by our tests."], "values": {"refractive_index_at_long_wavelengths": 1.39, "electronic_permittivity": 1.93, "refractive_index_at_589_nm": 1.39, "refractive_index_at_589_nm_by_polarisation": {"across c": 1.39, "along c": 1.4}, "birefringence_at_long_wavelengths": 0.006, "birefringence_at_589_nm": 0.006, "abbe_number": 130, "onset_of_direct_absorption_at_1_per_μm_eV": 9.99, "onset_above_band_gap_eV": 0.25, "onset_of_direct_absorption_at_10_per_μm_eV": 10.44, "direct_absorption_at_589_nm_per_μm": 0, "efficiency_of_an_ideal_solar_cell_0.5_μm_thick_by_direct_absorption_percent": 0.0}, "measured": ["Measured on LiSrAlF6 (P-31c): refractive index 1.41 (single crystal, Ce-doped laser host).", "Measured on LiSrAlF6 (P-31c): refractive index 1.405 (single crystal, in the basal plane, Cr3+-doped laser crystal).", "Measured on LiSrAlF6 (P-31c): refractive index 1.407 (single crystal, along c, lightly Cr-doped).", "Measured on LiSrAlF6 (colquiriite, P-31c): refractive index 1.4 (single crystal, Cr-doped laser crystal).", "Measured on LiSrAlF6 (P-31c): refractive index 1.4 (single crystal, along c, 298 K, Cr-doped).", "Measured on LiSrAlF6 (P-31c): refractive index 1.41 (single crystal, Cr-doped laser crystal).", "Measured on LiSrAlF6 (P-31c): refractive index 1.405 (single crystal, in the basal plane, lightly Cr-doped)."], "structure": {"cell": {"a": 5.06, "c": 10.295}, "sites": [["Li", "2c", "1/3", "2/3", 0.25], ["Sr", "2b", 0, 0, 0], ["Al", "2d", "2/3", "1/3", 0.25], ["F", "12i", 0.029, 0.3862, 0.6491]], "relaxed_in": "r²SCAN", "starting_structure": "a calculated one from the Materials Project"}, "ground_state": {"method": "r²SCAN", "program": "dft", "energy_above_hull_meV_per_atom": 0, "magnetic_order": "none"}, "notes_on_the_results": {"notes": ["Every transition is moved up by 1.40 eV, which makes the least direct gap 9.79 eV, as in HSE06. The band gap in HSE06 is 9.75 eV, and without phonons nothing is absorbed between the two.", "The transition across r²SCAN's least direct gap, at Γ, is weak: its Kane energy 2|p|²/m is 0.01 eV, as a mean over polarisations (0.02 across c and 0.00 along c). That is summed over the 2 transitions within about 0.03 eV of the lowest. The first transition at that point whose mean Kane energy is 1 eV or more lies 0.21 eV higher.", "The polarisations' onsets lie close together: their spread, from where one reaches 1 per μm to where all do, is 0.07 eV.", "Up to 17 eV, the mean ε₂, smoothed, has peaks of 1.5 at 12.8 eV and 1.8 at 14.6 eV."]}, "run_times": {"this_property": ["HSE06 single point with band energies (18 atoms, 32 k-points, bands at 1 k-point): 18 s on 16 vCPUs (AMD EPYC).", "r²SCAN single point with independent-particle optics, 2 runs (18 atoms, 75 k-points): 29 s (1 k-point for the optics, 52 empty bands) and 99 s (72 empty bands) on 4 vCPUs (AMD EPYC).", "Together these used 13 vCPU-minutes."]}}